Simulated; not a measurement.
{"formula": "FePS", "space_group": "P2_1/c", "property": "point defect", "of": {"defect": "As on S's site"}, "method": {"name": "HSE06 supercell at one k-point, with the atoms held where r²SCAN left them after a search in PBEsol, and corrected for its size", "program": "VASP 6.6.1, with our DFT code for the band gap and the permittivities, and pydefect 0.10.1 for the correction", "known_error": "Only two deep acceptors' levels were checked, which were 0.06 and 0.13 eV deeper than measured."}, "notes": ["Charges from +1 to −1 were calculated, in a supercell of 72 atoms whose images lie 10.5 Å apart. There, at one mean-value k-point, away from Γ, VASP relaxed nine defect structures with PBEsol, and then, with r²SCAN, the best at each charge that the defect held. A relaxation stops, often at its first step in the second functional, once it is predicted to gain under 4 meV more in the first or 8 meV in the second, and that gain is counted. One that runs out of steps may have up to 50 meV left. The size correction (after Kumagai and Oba) uses a static permittivity of 27 to 31 by axis."], "caution": "Some of these results are doubtful; see the notes after them.", "values": {"stable_charges": null, "transition_levels": null}, "structure": {"cell": {"a": 5.5, "b": 5.489, "c": 5.544, "beta": 111.11}, "sites": [["Fe", "4e", 0.2235, 0.0008, 0.2075], ["P", "4e", 0.3524, 0.6264, 0.1266], ["S", "4e", 0.1596, 0.1255, 0.8162]], "relaxed_in": "r²SCAN", "starting_structure": "a calculated one from the Materials Project"}, "ground_state": {"method": "r²SCAN", "program": "our DFT code", "energy_above_hull_meV_per_atom": 37, "magnetic_order": "none"}, "notes_on_the_results": {"notes": ["VASP then ran HSE06 on three of the defect's structures and on the perfect cell, with the atoms held. Those are the states that were stable in r²SCAN or might become so, and the hybrid hasn't tested any other charge. The valence-band top is the perfect cell's highest level, moved by r²SCAN's step from its k-point to the true top, and the gap of 1.2 eV is HSE06's by our DFT code.", "Its levels in HSE06 aren't settled, since not every run finished soundly.", "Counting from the valence-band top, the study from r²SCAN's energies, in the same gap, has (+1/−1) at 0.63 eV.", "These further numbers aren't settled. By HSE06's own states, at 0 and −1, the charge is 0 throughout the gap.", "The remaining notes are on the crystal's structure and ground state.", "The crystal lies 37 meV per atom above another structure of this formula, one from our own calculations in space group P2_1/c too but with its atoms arranged differently.", "At its size, the gap in r²SCAN is typically 20 to 40% too narrow, by our tests, and can be under half the real one."]}, "run_times": {"this_property": ["Our DFT code, r²SCAN single point (12 atoms, 72 k-points): 7 s on 4 vCPUs (AMD EPYC).", "Our DFT code, HSE06 single point with band energies (12 atoms, 96 k-points, bands at 4 k-points): 2.2 min on 16 vCPUs (AMD EPYC).", "Our DFT code, r²SCAN single point with band energies (12 atoms, 144 k-points, bands at 4 k-points): 12 s on 4 vCPUs (AMD EPYC).", "Our DFT code, r²SCAN DFPT Γ-point phonons, permittivity and Born charges with their ground state (12 atoms, 150 k-points, further k-points of its own for the field's response): 37 s on 16 vCPUs (AMD EPYC).", "pydefect, finite-size charge corrections, 10 runs: 2 to 3 s each on 4 vCPUs (AMD EPYC), summing to 24 s.", "Its runs, timed or not, include those on the perfect crystal, and the semilocal search for the defect's structures."]}}